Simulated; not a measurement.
{"step": "CCHCCHCO* → CHCCHC* + CO*", "face": "Rh(111)", "about": "Part of a network of reactions for the thermal atomic layer deposition of Rh on itself. The slab was cut from the crystal at rev-vdW-DF2's lattice (a = 3.811 Å), and is 6.6 Å thick, with its lowest 50% of atoms held. In rev-vdW-DF2's tests of this slab with Cl, CO and an adatom, a finer k-mesh than the energies' moved an energy of adsorption by up to 0.01 eV (0.6%), a wider cell (where the site was the same) by 0.04 eV (2.1%), and more held layers by 0.06 eV (3.0%), where the percentages are of those energies' mean size. The clean slab has no moment in rev-vdW-DF2, but r²SCAN+rVV10 has a magnetic state that is 3 meV an atom lower, which isn't used.", "method": "Plane-wave PAW DFT in our DFT code. rev-vdW-DF2 made the structures and vibrations, from starts that learned potentials proposed, and r²SCAN+rVV10, optB88-vdW and RPBE are single points on those structures. optB88-vdW is close kin to rev-vdW-DF2, so their agreement shows little, and RPBE has no dispersion, so it binds large fragments too weakly. A star marks what is adsorbed. Each fragment is alone in its cell on a clean face, where a film that grows is crowded and rough. Energies are electronic, with no zero-point energy unless they say so. The slab is Rh64, with its lowest 32 atoms held, in a cell of 1.01 nm² by 22.5 Å, with a dipole correction. Its k-mesh is 2×2 shifted for structures and 3×3 shifted for energies, which are extrapolated from a Gaussian smearing of 0.2 eV. Each energy had a search for lower electronic states. rev-vdW-DF2's also tested for a magnet, and the other methods have spin only where it found one. Wavenumbers are with the slab held still, so by the reduced mass the stretch of a bond to one of its atoms is too low, by up to about half where that atom is much the lighter. Reactants and products are each at their lowest found, and apart, from runs that aren't among those timed here. Atoms count as bonded within 1.22 times the sum of their covalent radii plus 0.1 Å, and hollows of different stacking aren't told apart.", "search": "The learned potential PET-MAD began 18 scans and 40 guesses with the bonds half made, and refined the lowest, which it also tried at 24 other places. Another learned potential climbed from 32 copies of the lowest tops. DFT tried 4 of the lowest paths, and a lower one may exist. Moves between sites and conformers are taken to be faster than the step. One calculator jumped between all these structures, which is the likely cause of any warning on its trajectory's energy.", "known_errors": ["Against 15 barriers of small molecules on Ru, Rh, Ir and NiAl, derived from measurements (three are those of functionals that match molecular beams, one of them RPBE), the mean absolute error was 0.41 eV (46% of the mean size) in rev-vdW-DF2, 0.50 (55%) in r²SCAN+rVV10, 0.35 (39%) in optB88-vdW and 0.16 (18%) in RPBE. On average rev-vdW-DF2 put the 7 from the gas 0.56 eV (77%) too low, the 5 splittings on the surface 0.29 eV (31%) too low and the 3 recombinations 0.28 eV (22%) too high. In rev-vdW-DF2, 29 differences between them of over 0.2 eV (0.87 on average) were 58% off, and 86% had the right sign. So rev-vdW-DF2 missed our pass mark (0.2 eV and 25%, with differences under 50% off and 85% right in sign). RPBE met it. Trends between faces are barely tested. No measured case had a halogen, a precursor or a large ligand, or was on Mo or a silicide.", "A random 162 steps were searched again on PET-MAD alone, about three times as hard and from another seed. In rev-vdW-DF2 its top was over 0.1 eV lower (about 14% of a typical barrier) in 24, and that much higher in 11. Only 10 of the lower ones were converged saddles that lead to the products, and those were at most 0.5 eV lower.", "As a test of the program alone, VASP made r²SCAN+rVV10 single points on the same structures for 1099 steps of smaller fragments without spin. Its barriers differed from our DFT code's by a mean 0.004 eV (0.6% of their mean size), and by at most 0.03."], "outcome": "The top is a saddle that was converged on DFT's forces, with a negative curvature along its mode. DFT relaxations from its two sides gave the structures before and after it. Those could stop at 0.05 eV/Å, so either may be a shelf and no true minimum.", "top_above_the_reactants_eV": {"rev-vdW-DF2": 0.84, "r²SCAN+rVV10": 0.93, "optB88-vdW": 0.77, "RPBE": 0.61, "range": "0.32 eV, 41% of their mean size (0.16 eV without RPBE)"}, "reaction_energy_eV": {"rev-vdW-DF2": -0.57, "r²SCAN+rVV10": -0.59, "optB88-vdW": -0.54, "RPBE": -0.74, "range": "0.20 eV, 33% of their mean size (0.05 eV without RPBE)", "signs": "agree"}, "rates": {"about": "By transition-state theory, at kT/h over the highest in free energy of the top and the two sides, with no tunnelling, diffusion or count of equivalent paths. Where two fragments meet, a constant is per site, and is to be multiplied by both coverages. The adsorbate's atoms vibrate harmonically on a rigid slab, with imaginary modes and those under 50 cm⁻¹ raised to that, which understates the entropy of what is loosely bound.", "°C": [200, 300, 400], "forward": {"rev-vdW-DF2_zero_point_change_to_the_top_eV": -0.08, "rev-vdW-DF2_prefactor_over_the_top_at_300_°C_per_s": "7.6e+13", "log10_rate_constant_per_s": {"rev-vdW-DF2": [5.7, 7.2, 8.3], "r²SCAN+rVV10": [4.7, 6.4, 7.6], "optB88-vdW": [6.4, 7.8, 8.8], "RPBE": [8.2, 9.2, 10.0], "range": [3.5, 2.8, 2.4], "range_without_RPBE": [1.7, 1.4, 1.2]}}, "backward": {"rev-vdW-DF2_zero_point_change_to_the_top_eV": -0.01, "rev-vdW-DF2_prefactor_over_the_top_at_300_°C_per_s": "1.2e+13", "log10_rate_constant_per_s": {"rev-vdW-DF2": [-1.8, 0.8, 2.6], "r²SCAN+rVV10": [-3.0, -0.2, 1.8], "optB88-vdW": [-0.9, 1.6, 3.3], "RPBE": [-1.1, 1.3, 3.1], "range": [2.1, 1.8, 1.5], "range_without_RPBE": [2.1, 1.8, 1.5]}}}, "in_rev-vdW-DF2": {"apart": {"CCHCCHCO*": "C to 3 Rh; C to 1 Rh (×2); C to 2 Rh (×2); O to 1 Rh", "CHCCHC*": "C to 3 Rh; C to 1 Rh; C to 2 Rh (×2)", "CO*": "C to 3 Rh"}, "along_the_path": {"before": {"eV_against_the_top_on_the_structures_mesh": -0.67, "parting_C5–C7_Å": 1.48, "bonded": "C to 3 Rh (×2); C to 1 Rh (×3)"}, "top": {"eV_against_the_top_on_the_structures_mesh": 0.0, "parting_C5–C7_Å": 1.97, "bonded": "C to 3 Rh; C to 1 Rh (×3); C to 2 Rh"}, "after": {"eV_against_the_top_on_the_structures_mesh": -1.54, "parting_C5–C7_Å": 3.71, "bonded": "C to 3 Rh (×2); C to 1 Rh; C to 2 Rh (×2)"}}, "at_the_top": {"bonds_to_the_slab_Å": {"C1–Rh(s)": [1.95, 1.99, 2.06], "C2–Rh(s)": [2.2], "C4–Rh(s)": [2.03, 2.26], "C5–Rh(s)": [2.02], "C7–Rh(s)": [1.91]}, "own_bonds_Å": {"C1–C2": 1.44, "C2–H3": 1.1, "C2–C4": 1.45, "C4–C5": 1.41, "C5–H6": 1.1, "C7–O8": 1.18}, "bader_charge_e": -0.67, "bader_charges_e": {"C1": -0.33, "C2": -0.04, "H3": 0.08, "C4": -0.17, "C5": -0.14, "H6": 0.09, "C7": 0.93, "O8": -1.08}, "work_function_eV": {"clean": 5.43, "with_it": 5.22}, "d_band_centre_of_the_bonded_atoms_when_clean_eV": -1.77, "largest_move_of_a_slab_atom_Å": 0.18, "wavenumbers_cm-1": "578i 46 116 226 270 301 387 396 428 453 467 499 545 593 775 819 953 1027 1114 1226 1292 1829 3001 3022", "structure_Å": "C1 0.00 0.00 1.25; C2 0.31 1.11 2.11; H3 -0.32 1.40 2.96; C4 1.38 1.96 1.64; C5 1.68 3.30 1.96; H6 1.39 3.82 2.88; C7 3.62 3.63 2.04; O8 4.02 3.58 3.14; Rh(s) 1.30 -0.81 0.05; Rh(s) -0.18 1.66 0.04; Rh(s) -1.48 -0.75 0.16; Rh(s) 2.59 1.52 0.07; Rh(s) 1.21 3.99 0.12; Rh(s) 3.91 3.92 0.18"}}, "run_times": ["a search for a fragment's poses with the learned potential PET-MAD (72 atoms): 527 s on 16 vCPUs (AMD EPYC).", "a search for a step's saddles with the learned potential PET-MAD (72 atoms): 930 s on 16 vCPUs (Intel Xeon).", "rev-vdW-DF2 search for a saddle and its ends in our DFT code, with the learned potential PET-MAD choosing the steps, 2 runs (72 atoms): 501 to 692 s each on 16 vCPUs (AMD EPYC, Intel Xeon).", "rev-vdW-DF2 relaxation of a slab in our DFT code (64 atoms): 27 s on 16 vCPUs (AMD EPYC).", "rev-vdW-DF2 single point on a slab in our DFT code, with a search for lower electronic states, 3 runs (64 to 72 atoms): 21 to 281 s each on 16 vCPUs (AMD EPYC).", "r²SCAN+rVV10 single point on a slab in our DFT code, with a search for lower electronic states, 2 runs (64 to 72 atoms): 103 to 133 s each on 16 vCPUs (AMD EPYC).", "optB88-vdW single point on a slab in our DFT code, with a search for lower electronic states, 2 runs (64 to 72 atoms): 43 to 66 s each on 16 vCPUs (AMD EPYC, Intel Xeon).", "RPBE single point on a slab in our DFT code, with a search for lower electronic states, 2 runs (64 to 72 atoms): 26 to 70 s each on 16 vCPUs (AMD EPYC, Intel Xeon).", "searches for saddles and their ends with a learned potential, and not DFT (72 atoms): 27 s on one shared H100.", "rev-vdW-DF2 force constants of an adsorbate by finite differences in our DFT code, 2 runs (72 atoms): 313 to 414 s each on 16 vCPUs (AMD EPYC, Intel Xeon)."]}